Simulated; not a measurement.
{"formula": "ZrNiRuGa", "space_group": "F-43m", "property": "magnetic ground state among collinear orders", "method": {"name": "r²SCAN", "program": "dft", "known_error": "On metals of V to Ni other than oxides and halides in our tests, it told rightly whether a magnet has a net moment or is an antiferromagnet in 82 of 96, made strong magnets' net moments 14% too large on average, and gave moments to 13 of 22 that have no magnetic order. Its competing phases and elements may have used any of our builds. Put on one zero, their energies agreed within 0.13 meV per atom in nine of ten, but about one magnetic run in fifty ended in another state."}, "notes": ["The moments are spins alone, and a site's is that within a sphere whose radius is about 0.4 of its atom's shortest bond.", "Moments that are too large can reverse the polarisation's sign, as they do in iron.", "In our tests r²SCAN made most magnetic metals' net moments too large, a few by over half. A weak moment can be several times too large, and even a large one may not be real."], "caution": "Some of these results are doubtful; see the notes after them.", "values": {"magnetic_order": "ferromagnetic", "kind_of_order_is_decided_in_this_method": true, "net_moment_μB_per_formula_unit": 0.67, "magnetisation_T": 0.13, "site_moments_μB": {"Ni": 0.43, "Ru": 0.23}, "spin_polarisation_at_fermi_level_percent": -7, "list_of_orders": [{"order": "parallel spins", "energy_meV_per_magnetic_atom": 0}, {"order": "spins opposed in 2/3 of the Ni–Ni pairs at 4.37 Å (0.1 μB on Ru)", "energy_meV_per_magnetic_atom": 4.7}, {"order": "no moments", "energy_meV_per_magnetic_atom": 5.7}]}, "structure": {"cell": {"a": 6.188}, "sites": [["Zr", "4a", 0, 0, 0], ["Ni", "4c", 0.25, 0.25, 0.25], ["Ru", "4d", 0.75, 0.75, 0.75], ["Ga", "4b", 0.5, 0.5, 0.5]], "relaxed_in": "r²SCAN", "starting_structure": "a calculated one from the Open Quantum Materials Database"}, "ground_state": {"method": "r²SCAN", "program": "dft", "energy_above_hull_meV_per_atom": 78}, "notes_on_the_results": {"notes": ["By their coarse meshes of k-points, the list's energies can be several meV off.", "The polarisation is averaged over about 0.1 eV, and is negative since it favours the minority spin.", "DFT often gives a metal weak moments that the real one lacks, so this one's may not be real.", "This is the lowest state found from seven collinear starts. The list's distances and energies, per Ni or Ru atom, are from rougher runs with fewer k-points, on the structure relaxed from parallel spins. With the full k-points, and relaxed only where that promised a gain, the best other state lies 4.7 meV per Ni or Ru atom higher."]}}